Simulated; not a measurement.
{"material": "amorphous Si₀.₉B₀.₁O₁.₉₅ on InAs", "family": "amorphous insulators on silicon, germanium and other cubic channels", "design": {"channel": "InAs", "host": "Si", "guest": "B", "share": 0.1, "nitrogen": 0}, "what": "band alignment of amorphous Si₀.₉B₀.₁O₁.₉₅ and InAs(001), as the mean of 10 stacks", "method": "A stack is periodic, with two abrupt interfaces on InAs(001), and has no native oxide, interlayer, hydrogen or fixed charge. Both of the channel's faces end in In. The insulator has just enough extra anions to take the electrons of the faces' cut bonds. The insulator was melted and quenched between the faces by the learned potential PET-MAD, with every mass set to 25 u, under restraints that keep the channel whole, its back bonds free of anions, the anions apart and the film unpolarised. Then r²SCAN relaxed it for up to about eight steps at one k-point, with the channel's inner planes held, and lined up the two sides by the potentials at their atoms. The insulator's edges are medians over 6 cells of the glass alone, which PET-MAD quenched and r²SCAN relaxed. They are from PBE0 with 1/ε∞ of exact exchange, in one snapshot of PET-MAD's zero-point and 300 K vibrations. The channel's edges are HSE06's at r²SCAN's lattice, with the valence edge raised as spin–orbit coupling raises r²SCAN's. The code is our DFT code, but for the channel's lattice and spin–orbit shift and the glass's ε∞, which are VASP's. The optical permittivity is from r²SCAN in VASP.", "check_against_measurements": {"summary": "This method failed its check, against internal photoemission from one group on 12 channels and photoemission from seven groups on silicon. Between channels, a change in the insulator's conduction edge over the channel's valence edge was 0.68 eV off (root mean square), where 0.5 was allowed and predicting no change gives 0.70. A change of insulator was 0.69 eV off for electrons, against 0.64, and 0.87 for holes, against 0.92. Without silica, both were about twice as far off as predicting no change. Against internal photoemission, the conduction edges of insulators other than silica lay 0.5 eV too low on silicon, on average, and 0.5 eV too high on germanium. Barriers for holes were 0.7 eV too high on average, and Al₂O₃'s and HfO₂'s on silicon 0.9 to 2.3 eV too high. Nine of the alloy channels weren't compared, SiGe among them. The channel's gap, which the barrier for electrons subtracts, is unchecked, as are the density, the permittivity and the bonds.", "properties": {}}, "caveats": ["The potential feels no long-range field, and it sets where the ions near the interface end up, and so the interface's dipole. Melting eight pairs again in r²SCAN moved their mean barriers by up to 0.7 eV, and the standard errors leave that out.", "A stack has a gap if r²SCAN gives it over 0.3 eV at its one k-point. The others are averaged in, and the mean is unsound if they are the majority.", "By our own rule, a cell is partly crystallised if its cations' strongest Bragg peak is over half a perfect crystal's. Glassy ones have 0.15 to 0.4 of it, and some lie between.", "The hybrid's gaps of these glasses can miss those of real films by about 2 eV either way. Silica's is 9.9 eV against a measured 8.9 (Afanas'ev and Stesmans, 2000)."], "percent_of_stacks_with_a_gap": 80.0, "channel_gap_ev": 0.236, "values": {"electron_barrier_ev": 5.255, "hole_barrier_ev": 4.529, "insulator_gap_ev": 10.02, "density_g_cm3": 2.232, "optical_permittivity": 2.149}, "standard_errors_of_sampling": {"electron_barrier_ev": 0.231, "hole_barrier_ev": 0.218, "insulator_gap_ev": 0.182, "density_g_cm3": 0.019, "optical_permittivity": 0.013}, "standard_deviation_between_stacks_ev": 0.636, "with_the_glass_edges_from": {"r2scan": {"electron_barrier_ev": 4.171, "hole_barrier_ev": 1.858}, "hse06": {"electron_barrier_ev": 4.391, "hole_barrier_ev": 2.747}, "dielectric_dependent_pbe0_at_rest": {"electron_barrier_ev": 5.481, "hole_barrier_ev": 4.675}}, "partly_crystallised_but_counted_with_the_rest": {"stacks": "0 of 10", "cells_of_the_glass": "0 of 6"}, "definitions": "The barrier for holes is the channel's valence edge less the insulator's, and that for electrons is the insulator's conduction edge less the channel's. By our own rule, the glass's valence edge passes over one filled level for every 20 anions, which in oxides usually puts it 0.2 to 0.7 eV under the highest, and with nitrogen can put it further. Its conduction edge passes over up to as many empty levels that are spread over fewer than ten atoms.", "run_times": ["r²SCAN and HSE06 on the channel's crystal in our DFT code (8 atoms): 52 s on 16 vCPUs (AMD EPYC).", "melt, quench and vibrations of the glass with PET-MAD, 6 runs (118 atoms): 2,269 to 2,342 s each on 4 vCPUs (AMD EPYC).", "r²SCAN relaxation of the glass in our DFT code, 6 runs (118 atoms): 123 to 298 s each on 16 vCPUs (AMD EPYC).", "levels of the glass in our DFT code, once with HSE06 and twice with dielectric-dependent PBE0, 6 runs (118 atoms): 240 to 403 s each on 16 vCPUs (AMD EPYC, Intel Xeon).", "melt and quench of the insulator on the channel with PET-MAD, 10 runs (274 atoms): 779 to 1,994 s each on 16 vCPUs (AMD EPYC, Intel Xeon).", "r²SCAN relaxation of the stack in our DFT code, 10 runs (274 atoms): 338 to 673 s each on 16 vCPUs (AMD EPYC, Intel Xeon)."]}